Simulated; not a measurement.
{"formula": "CuGaO2", "space_group": "R-3m", "property": "point defect", "of": {"defect": "Si on Ga's site"}, "method": {"name": "DD-RSH-CAM supercell at one k-point, with the atoms held where r²SCAN left them after a search in PBEsol, and corrected for its size", "program": "VASP 6.6.1, with our DFT code for the band gap and the permittivities, and pydefect 0.10.1 for the correction", "known_error": "Seventeen donors' levels were 0.19 eV from measured ones on average, but the six deeper than 0.1 eV were 0.4 off and the worst 1.7."}, "notes": ["Charges from +1 to −1 were calculated, in a supercell of 80 atoms whose images lie 10.3 Å apart. There, at one mean-value k-point, away from Γ, VASP relaxed seven defect structures with PBEsol, and then, with r²SCAN, the best at each charge that the defect held. A relaxation stops, often at its first step in the second functional, once it is predicted to gain under 4 meV more in the first or 8 meV in the second, and that gain is counted. One that runs out of steps may have up to 50 meV left. The size correction (after Kumagai and Oba) uses a static permittivity of 6.9 to 11.3 by axis.", "Only the nearest neighbours are listed, so longer bonds may be left out.", "A shallow level's depth isn't the hybrid's own, since the model takes its mass and permittivity from the study in r²SCAN.", "The remaining notes are on the crystal's structure and ground state.", "r²SCAN puts Cu's and Ag's filled d levels too high, so such a compound's gap is typically 0.8 to 1.5 eV too narrow, and can close."], "caution": "Some of these results are doubtful; see the notes after them.", "structure": {"cell": {"a": 2.966, "c": 17.149}, "sites": [["Cu", "3a", 0, 0, 0], ["Ga", "3b", 0, 0, 0.5], ["O", "6c", 0, 0, 0.1079]], "relaxed_in": "r²SCAN", "starting_structure": "a calculated one from the Materials Project"}, "values": {"host_band_gap_eV": 3.18, "stable_charges": [1, 0], "further_charges_may_be_stable": true, "transition_levels": [{"charges": "+1/0", "above_valence_band_eV": 3.1, "below_conduction_band_eV": 0.07, "kind": "shallow donor"}]}, "ground_state": {"method": "r²SCAN", "program": "our DFT code", "energy_above_hull_meV_per_atom": 0, "magnetic_order": "none"}, "notes_on_the_results": {"notes": ["VASP then ran DD-RSH-CAM on two of the defect's structures and on the perfect cell, with the atoms held. Those are the states that were stable in r²SCAN or might become so, and the hybrid hasn't tested any other charge. The valence-band top is the perfect cell's highest level, moved by r²SCAN's step from its k-point to the true top, and the gap of 3.2 eV is DD-RSH-CAM's by our DFT code. DD-RSH-CAM's share of exact exchange falls from 100% at short range to 18% at long range, which is the inverse of the crystal's electronic permittivity, and is half way between at 0.3 Å. In our tests DD-RSH-CAM gives Cu₂O its measured gap, but makes those of CuCl, CuBr and CuI 0.5 to 0.8 eV too wide.", "As the Fermi level rises through the gap, the defect's charge goes from +1 to 0. (+1/0) is shallow: no deeper state of its electron was found, and a hydrogen-like model with a calculated band mass of 0.49 free-electron masses binds it by roughly 0.072 eV. No negative state was found to be stable in the gap.", "Counting from the valence-band top, the study from r²SCAN's energies, in HSE06's gap of 2.5 eV, has (+1/0) shallow, about 0.072 eV from the conduction-band bottom by a hydrogen-like model.", "At a charge of +1, it has 6 O at 1.81 Å, where Ga had 6 O at 1.99 Å.", "In DD-RSH-CAM some of the charge is in a band at a charge of 0, so that state is left out.", "At a charge of −1 the extra electrons spread widely from each of the search's usual starting structures that settled in PBEsol, whose conduction band lies too low. So three distorted starting structures were relaxed again at a k-point where that band lies 0.82 eV higher. None gave a settled structure with those electrons localised in the gap. A DX centre isn't ruled out.", "These further numbers aren't settled. A state at a charge of 0 isn't counted, since some of the charge is in a band. If it is counted, then by DD-RSH-CAM's own states, at +1 and 0, (+1/0) lies 0.12 eV below the conduction-band bottom. The energy of so spread an electron depends on the cell. At its one k-point, the perfect crystal's lowest empty level lies 0.54 eV above the conduction-band bottom, and the electron gains up to 0.34 eV by exchange with itself."]}, "run_times": {"this_property": ["Our DFT code, r²SCAN DFPT permittivity and Born charges with their ground state (4 atoms, 432 k-points, further k-points of its own for the field's response): 43 s on 4 vCPUs (AMD EPYC 7R43).", "Our DFT code, RPA@r²SCAN dielectric matrix at one q-point with its ground state (4 atoms, 16 k-points, 391 empty bands, 150 eV screening cutoff): 3 s on 4 vCPUs (AMD EPYC).", "Our DFT code, DD-RSH-CAM single point (4 atoms, 432 k-points): 26 s on 16 vCPUs (AMD EPYC).", "Our DFT code, DD-RSH-CAM's screened stand-in single point with band energies (4 atoms, 432 k-points, bands at 2 k-points): 34 s on 16 vCPUs (AMD EPYC).", "Our DFT code, r²SCAN single point (4 atoms, 256 k-points): 2 s on 4 vCPUs (AMD EPYC).", "Our DFT code, HSE06 single point with band energies (4 atoms, 432 k-points, bands at 2 k-points): 19 s on 16 vCPUs (AMD EPYC).", "Our DFT code, r²SCAN single point with band energies (4 atoms, 400 k-points, bands at 4 k-points): 3 s on 4 vCPUs (AMD EPYC).", "Our DFT code, r²SCAN DFPT Γ-point phonons, permittivity and Born charges with their ground state (4 atoms, 432 k-points, further k-points of its own for the field's response): 21 s on 4 vCPUs (AMD EPYC).", "pydefect, finite-size charge corrections, 7 runs: 2 to 3 s each on 4 vCPUs, summing to 17 s.", "Its runs, timed or not, include those on the perfect crystal, and the semilocal search for the defect's structures."]}}